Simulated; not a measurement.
{"formula": "Na7Co2O6", "space_group": "C2/c", "property": "relaxed structure and ground state", "method": {"name": "revPBE", "program": "dft", "in_general": "The crystal is relaxed with density functional theory in a plane-wave PAW code, using revPBE, a GGA functional, with spin. DFT starts from a learned potential's guess (PET-MAD or PET-OMat) where that lies near the starting structure, and from the starting structure too where the guess goes far. A few collinear magnetic orders are tried wherever a moment survives, and the relaxation keeps the starting symmetry unless such an order lowers it. All this is at 0 K, for perfectly ordered crystals, without zero-point energy, spin–orbit coupling, a Hubbard U or long-range dispersion forces.", "caveats": ["The ground state's runs didn't search the filling of the open d or f shell, so a state of lower energy, perhaps with a gap, may have been missed."]}, "structure": {"cell": {"a": 15.117, "b": 5.904, "c": 10.691, "beta": 104.67}, "sites": [["Na", "4e", 0, 0.0745, 0.25], ["Na", "8f", 0.0606, 0.3627, 0.6478], ["Na", "8f", 0.17, 0.408, 0.4071], ["Na", "8f", 0.2208, 0.0436, 0.8046], ["Co", "8f", 0.125, 0.1208, 0.0388], ["O", "8f", 0.0936, 0.2352, 0.877], ["O", "8f", 0.1224, 0.2726, 0.189], ["O", "8f", 0.1729, 0.1637, 0.5801]], "relaxed_in": "revPBE", "starting_structure": "a measured one from the Crystallography Open Database", "before_relaxation": {"space_group": "C2/c", "cell": {"a": 14.603, "b": 5.813, "c": 10.586, "beta": 104.97}, "sites": [["Na", "4e", 0, 0.0718, 0.25], ["Na", "8f", 0.0603, 0.3633, 0.6507], ["Na", "8f", 0.167, 0.4054, 0.4053], ["Na", "8f", 0.2239, 0.0334, 0.806], ["Co", "8f", 0.1238, 0.1159, 0.039], ["O", "8f", 0.0958, 0.2322, 0.8764], ["O", "8f", 0.1205, 0.2742, 0.1872], ["O", "8f", 0.1733, 0.1696, 0.5803]]}}, "values": {"volume_Å3_per_atom": 15.39, "density_g_per_cm3": 2.7, "formation_energy_eV_per_atom": -1.172, "band_gap_eV": 0.0, "magnetic_order": "antiferromagnetic", "net_spin_moment_μB_per_formula_unit": 0.0, "largest_atomic_spin_moment_μB": 2.37}, "measured": ["Measured at an unlisted temperature: a = 14.603 Å, b = 5.813 Å, c = 10.586 Å and β = 104.97° (Sofin et al., Solid State Sciences 6, 1163, 2004; COD 1534980). The relaxed volume is 6.3% larger. In the measured cell, the relaxed fractional coordinates put every atom within 0.08 Å of its measured place."], "notes_on_the_results": {"notes": ["Relaxed Na₇Co₂O₆: space group C2/c, 30 atoms in the primitive cell, 15.39 Å³ per atom, 2.70 g/cm³", "Neighbours: Na1 has 4 O (2 at 2.41 and 2 at 2.49 Å) [NaO₄, with angles of 86, 98, 122 and 125°]. Na2 and Na3 have 4 O at 2.33 to 2.49 Å [NaO₄, with angles of 88 to 130°]. Na4 has 5 O at 2.43 to 2.85 Å [distorted NaO₅ square pyramid]. Co has 3 O (1 at 1.81, 1 at 1.84 and 1 at 1.85 Å) [CoO₃ trigonal plane]. O1 and O2 have 1 Co at 1.81 to 1.85 Å and 5 Na at 2.34 to 2.59 Å. O3 has 1 Co at 1.84 Å and 5 Na (4 at 2.33 to 2.43 and 1 at 2.85 Å). The shortest Na–Co distance is 3.00 Å, Na–Na 3.03 Å and Co–Co 3.93 Å.", "Formation energy: −1.172 eV per atom, from bcc Na (space group Im-3m), ferromagnetic hcp Co (space group P6_3/mmc) and O₂ molecules.", "Magnetism: antiferromagnetic, with no net moment. Spins are opposed in all of the Co–Co pairs at 3.93 Å and in all at 4.35 Å. The spins form alternating (010) layers, 1.5 Å apart. The moments within atomic spheres, whose radii are about 0.4 of each atom's shortest bond and so grow with it, are Co ±2.37, O1 ±0.26, O2 ±0.25, O3 ±0.26 μB.", "This is the lowest state found from 12 collinear starts. On the structure relaxed from parallel spins, rougher runs with fewer k-points give the states these energies in meV per Co, by the share of Co–Co pairs that are opposed: this order (all at 3.93 Å, all at 4.35 Å and all at 5.53 Å), −7.7; all at 3.93 Å, none at 4.35 Å and none at 5.53 Å, −4.1; none at 3.93 Å, all at 4.35 Å and all at 5.53 Å, −3.7; all at 3.93 Å, half at 4.35 Å and all at 5.53 Å, −2.1; parallel, 0. With the full k-points, and relaxed only where that promised a gain, this state lies 7.7 meV per Co below parallel spins. Relaxing this order promised next to no gain, so its structure is the one to which the parallel start relaxed. The list leaves out further states, from −1.1 up.", "Band gap (revPBE): none, or under 0.05 eV. Its Fermi level lies less than 0.1 eV above a gap of about 0.6 eV, with 2 electrons between them for every 30 atoms, and less than 0.1 eV below a gap of about 0.3 eV, with 2 holes between them for every 30 atoms. The density of states at the Fermi level, averaged over about 0.1 eV, is 0.67 per eV per atom."]}, "run_times": {"this_calculation": ["The learned potential PET-OMat, first guess at the structure, which DFT may not use (30 atoms): 11 s on 4 vCPUs (AMD EPYC).", "revPBE single point (30 atoms, 24 k-points, spin-polarised): 27 s on 4 vCPUs (AMD EPYC).", "revPBE single point, 15 runs: from 7 s (30 atoms, 72 k-points, spin-polarised, light settings) to 3.0 min (60 atoms, 50 k-points, spin-polarised, light settings) on 16 vCPUs, summing to 10 min.", "revPBE relaxation (30 atoms, 108 k-points, spin-polarised, 6 steps): 39 s on 16 vCPUs (AMD EPYC).", "revPBE single point with band energies (30 atoms, 200 k-points, bands at 155 k-points, spin-polarised): 87 s on 16 vCPUs (AMD EPYC).", "Together these used 3.3 vCPU-hours."]}}